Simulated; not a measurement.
{"formula": "TeSe", "space_group": "Pmmn", "property": "electric field gradients and quadrupole couplings", "method": {"name": "r²SCAN+rVV10", "program": "dft", "known_error": "In our tests on 74 crystals, 83 quadrupole couplings of various elements lay typically 10% from the measured ones, and within 25% four times in five, though small ones can be far off."}, "notes": ["The gradients are for atoms at rest. Vzz is the tensor's principal value of largest size. A site's number counts its element's sites in the structure's order.", "Spin–orbit coupling is left out, which can move the gradients at and beside Te. In our tests it moved some heavy elements' by next to nothing, and Bi's in Bi₂Se₃ by over half."], "caution": "Some of these results are doubtful; see the notes after them.", "structure": {"origin_choice": 2, "cell": {"a": 5.511, "b": 11.278, "c": 6.527}, "sites": [["Te", "2a", 0.25, 0.25, 0.0632], ["Te", "4e", 0.25, 0.5742, 0.2884], ["Se", "2b", 0.25, 0.75, 0.5325], ["Se", "4e", 0.25, 0.0809, 0.8077]], "relaxed_in": "r²SCAN+rVV10", "starting_structure": "a calculated one from the Alexandria database"}, "values": {"sites": {"Te1": {"Vzz_1e21_V_per_m2": -101, "asymmetry": 0.21}, "Te2": {"Vzz_1e21_V_per_m2": -90.6, "asymmetry": 0.04}, "Se1": {"Vzz_1e21_V_per_m2": -51.6, "asymmetry": 0.3, "Vzz_axis": "along a"}, "Se2": {"Vzz_1e21_V_per_m2": -47.5, "asymmetry": 0.06, "Vzz_axis": "at 87° to its shortest bond (to Te)"}}}, "ground_state": {"method": "r²SCAN+rVV10", "program": "dft", "energy_above_hull_meV_per_atom": 131, "magnetic_order": "none"}, "notes_on_the_results": {"notes": ["By Löwdin's projections, Se1's p orbital along the axis of Vzz holds 1.83 electrons, and the two across it 1.20 each on average; Se2's p orbital along the axis of Vzz holds 1.81 electrons, and the two across it 1.23 each on average. These counts move charge from anions to cations, so they compare only between sites with like neighbours, and to about 0.03 electron. In our tests such counts followed large changes of a gradient, but not always those of about 10%.", "At Te1 and Te2, a coarser mesh of k-points may change the gradient by up to a quarter, or by 0.04 × 10²¹ V/m² where it is small.", "The remaining notes are on the crystal's structure and ground state.", "The crystal's relaxation moved far from the starting structure.", "Another structure of this formula, one from the Materials Project in space group P1, lies 129 meV per atom below the crystal.", "The ground state's bands, in r²SCAN+rVV10, touch or overlap only slightly, and that functional can close a real gap."]}, "run_times": {"this_property": ["r²SCAN+rVV10 single point with electric field gradients, 2 runs (12 atoms): 14 s (252 k-points) and 22 s (448 k-points) on 16 vCPUs (AMD EPYC).", "r²SCAN+rVV10 single point (12 atoms, 252 k-points): 22 s on 16 vCPUs (AMD EPYC).", "Together these used 15 vCPU-minutes."]}}